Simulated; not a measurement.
{"series": "O going under Pt(111)", "what_changes": "the coverage", "about": "These values are gathered from the members' own records, and the series may have further members that aren't given here. A pair of members is compared in the methods that have both. The methods disagree on it if two put it in opposite orders, each by more than any stated margin, and it's otherwise too close to tell if one is within that margin. Signs are counted likewise. A percentage is null where the mean size is within the margin. Agreement between methods doesn't show that they're right.", "quantities": [{"quantity": "the shallow state's energy over that on the face, in eV", "methods_and_checks": ["Plane-wave PAW DFT in VASP 6.6.1, with its usual datasets at 450 eV. rev-vdW-DF2 made the structures, from the proposals of the learned potential PET-MAD. RPBE, BEEF-vdW and r²SCAN+rVV10 are single points on those, with all lengths scaled to each one's own lattice. The face is an ideal one, in a small cell with no other defect, and energies are electronic unless they say otherwise. The shallow zone is the first 2 to 3 Å under the face, and the deep one the next as many. The values are for one atom going under, while any others stay on the face. Our check against measurements, mostly quoted ones, had only lone atoms in pure metals, with no halogen and only two on a lattice site. It added the interstitials' zero-point energies. For the deepest H's energy against the enthalpy of solution in the bulk, in 14 cases (H), rev-vdW-DF2 was off by a mean 0.11 eV (24% of their mean size), and by 21% in the changes between them, which met our mark. The first figure is 42% in RPBE, 52% in BEEF-vdW and 23% in r²SCAN+rVV10. For the face's state against the deepest, beside the enthalpy of segregation, in 15 cases (C, S, Si and H), rev-vdW-DF2 was off by a mean 0.29 eV (23% of their mean size), and by 56% in the changes between them, which missed our mark. The first figure is 25% in RPBE, 25% in BEEF-vdW and 30% in r²SCAN+rVV10. Those on a lattice site were off by 0.70 eV (50%) and 0.75 eV (79%), against measurements that we had marked beforehand as weak. For the barriers against measured ones, most of which are of diffusion in the bulk and were set beside the inner hop's, in 15 cases (C, H, N and O), rev-vdW-DF2 was off by a mean 0.24 eV (18% of their mean size), and by 34% in the changes between them, which missed our mark. The first figure is 17% in RPBE, 19% in BEEF-vdW and 19% in r²SCAN+rVV10."], "members": [{"member": "2.1 on each nm²", "rev-vdW-DF2": 2.64, "RPBE": 2.64, "BEEF-vdW": 2.47, "r²SCAN+rVV10": 2.7}, {"member": "4.2 on each nm²", "rev-vdW-DF2": 1.39, "RPBE": 1.34, "BEEF-vdW": 1.21, "r²SCAN+rVV10": 1.32}, {"member": "10.6 on each nm²", "note": "The layer has rebuilt the face, with one of the film's atoms 1.6 Å off its clean site. The film's sites are counted from that form, and other such forms may be lower. The deep state has a whole plane of the film shifted sideways by 0.3 Å, so its energy may depend on the slab's size. The deep state isn't the lowest that was found. A structure with one of the film's atoms moved by over 1.5 Å lies 0.04 eV lower, in rev-vdW-DF2 on the structures' mesh, and such structures weren't sought for themselves.", "rev-vdW-DF2": 0.86, "RPBE": 0.9, "BEEF-vdW": 0.77, "r²SCAN+rVV10": 0.81}, {"member": "14.8 on each nm²", "note": "The state on the face isn't the lowest that was found. A structure with one of the film's atoms moved by over 1.5 Å lies 1.66 eV lower, in rev-vdW-DF2 on the structures' mesh, and such structures weren't sought for themselves. The shallow state has one of the film's atoms 1.4 Å off its site, so its energy includes that rearrangement. The shallow state isn't the lowest that was found. A structure with one of the film's atoms moved by over 1.5 Å lies 0.63 eV lower, in rev-vdW-DF2 on the structures' mesh, and such structures weren't sought for themselves. The deep state isn't the lowest that was found. A structure with one of the film's atoms moved by over 1.5 Å lies 0.49 eV lower, in rev-vdW-DF2 on the structures' mesh, and such structures weren't sought for themselves.", "rev-vdW-DF2": -0.91, "RPBE": -0.92, "BEEF-vdW": -0.98, "r²SCAN+rVV10": -1.19}], "agreement": {"margin": 0.05, "all methods": {"on_each_member's_sign": {"agree": 4, "disagree": 0}, "on_each_pair's_order": {"agree": 6, "disagree": 0}}, "RPBE against rev-vdW-DF2": {"on_each_member's_sign": {"agree": 4, "disagree": 0}, "on_each_pair's_order": {"agree": 6, "disagree": 0}, "mean_difference": -0.005, "mean_absolute_difference_as_percent_of_the_mean_size": 1.7, "mean_absolute_difference_in_changes_between_members_as_percent_of_their_mean_size": 2.5}, "BEEF-vdW against rev-vdW-DF2": {"on_each_member's_sign": {"agree": 4, "disagree": 0}, "on_each_pair's_order": {"agree": 6, "disagree": 0}, "mean_difference": -0.127, "mean_absolute_difference_as_percent_of_the_mean_size": 8.8, "mean_absolute_difference_in_changes_between_members_as_percent_of_their_mean_size": 3.7}, "r²SCAN+rVV10 against rev-vdW-DF2": {"on_each_member's_sign": {"agree": 4, "disagree": 0}, "on_each_pair's_order": {"agree": 6, "disagree": 0}, "mean_difference": -0.085, "mean_absolute_difference_as_percent_of_the_mean_size": 7.9, "mean_absolute_difference_in_changes_between_members_as_percent_of_their_mean_size": 9.3}}}, {"quantity": "the deep state's energy over that on the face, in eV", "methods_and_checks": ["Plane-wave PAW DFT in VASP 6.6.1, with its usual datasets at 450 eV. rev-vdW-DF2 made the structures, from the proposals of the learned potential PET-MAD. RPBE, BEEF-vdW and r²SCAN+rVV10 are single points on those, with all lengths scaled to each one's own lattice. The face is an ideal one, in a small cell with no other defect, and energies are electronic unless they say otherwise. The shallow zone is the first 2 to 3 Å under the face, and the deep one the next as many. The values are for one atom going under, while any others stay on the face. Our check against measurements, mostly quoted ones, had only lone atoms in pure metals, with no halogen and only two on a lattice site. It added the interstitials' zero-point energies. For the deepest H's energy against the enthalpy of solution in the bulk, in 14 cases (H), rev-vdW-DF2 was off by a mean 0.11 eV (24% of their mean size), and by 21% in the changes between them, which met our mark. The first figure is 42% in RPBE, 52% in BEEF-vdW and 23% in r²SCAN+rVV10. For the face's state against the deepest, beside the enthalpy of segregation, in 15 cases (C, S, Si and H), rev-vdW-DF2 was off by a mean 0.29 eV (23% of their mean size), and by 56% in the changes between them, which missed our mark. The first figure is 25% in RPBE, 25% in BEEF-vdW and 30% in r²SCAN+rVV10. Those on a lattice site were off by 0.70 eV (50%) and 0.75 eV (79%), against measurements that we had marked beforehand as weak. For the barriers against measured ones, most of which are of diffusion in the bulk and were set beside the inner hop's, in 15 cases (C, H, N and O), rev-vdW-DF2 was off by a mean 0.24 eV (18% of their mean size), and by 34% in the changes between them, which missed our mark. The first figure is 17% in RPBE, 19% in BEEF-vdW and 19% in r²SCAN+rVV10."], "members": [{"member": "2.1 on each nm²", "rev-vdW-DF2": 2.67, "RPBE": 2.63, "BEEF-vdW": 2.49, "r²SCAN+rVV10": 2.66}, {"member": "4.2 on each nm²", "rev-vdW-DF2": 2.36, "RPBE": 2.33, "BEEF-vdW": 2.19, "r²SCAN+rVV10": 2.31}, {"member": "10.6 on each nm²", "note": "The layer has rebuilt the face, with one of the film's atoms 1.6 Å off its clean site. The film's sites are counted from that form, and other such forms may be lower. The deep state has a whole plane of the film shifted sideways by 0.3 Å, so its energy may depend on the slab's size. The deep state isn't the lowest that was found. A structure with one of the film's atoms moved by over 1.5 Å lies 0.04 eV lower, in rev-vdW-DF2 on the structures' mesh, and such structures weren't sought for themselves.", "rev-vdW-DF2": 1.56, "RPBE": 1.71, "BEEF-vdW": 1.57, "r²SCAN+rVV10": 1.58}, {"member": "14.8 on each nm²", "note": "The state on the face isn't the lowest that was found. A structure with one of the film's atoms moved by over 1.5 Å lies 1.66 eV lower, in rev-vdW-DF2 on the structures' mesh, and such structures weren't sought for themselves. The shallow state has one of the film's atoms 1.4 Å off its site, so its energy includes that rearrangement. The shallow state isn't the lowest that was found. A structure with one of the film's atoms moved by over 1.5 Å lies 0.63 eV lower, in rev-vdW-DF2 on the structures' mesh, and such structures weren't sought for themselves. The deep state isn't the lowest that was found. A structure with one of the film's atoms moved by over 1.5 Å lies 0.49 eV lower, in rev-vdW-DF2 on the structures' mesh, and such structures weren't sought for themselves.", "rev-vdW-DF2": 0.27, "RPBE": 0.21, "BEEF-vdW": 0.15, "r²SCAN+rVV10": 0.03}], "agreement": {"margin": 0.05, "all methods": {"on_each_member's_sign": {"agree": 3, "disagree": 0, "too_close_to_tell": 1}, "on_each_pair's_order": {"agree": 6, "disagree": 0}}, "RPBE against rev-vdW-DF2": {"on_each_member's_sign": {"agree": 4, "disagree": 0}, "on_each_pair's_order": {"agree": 6, "disagree": 0}, "mean_difference": 0.005, "mean_absolute_difference_as_percent_of_the_mean_size": 4.1, "mean_absolute_difference_in_changes_between_members_as_percent_of_their_mean_size": 8.0}, "BEEF-vdW against rev-vdW-DF2": {"on_each_member's_sign": {"agree": 4, "disagree": 0}, "on_each_pair's_order": {"agree": 6, "disagree": 0}, "mean_difference": -0.115, "mean_absolute_difference_as_percent_of_the_mean_size": 7.0, "mean_absolute_difference_in_changes_between_members_as_percent_of_their_mean_size": 7.7}, "r²SCAN+rVV10 against rev-vdW-DF2": {"on_each_member's_sign": {"agree": 3, "disagree": 0, "too_close_to_tell": 1}, "on_each_pair's_order": {"agree": 6, "disagree": 0}, "mean_difference": -0.07, "mean_absolute_difference_as_percent_of_the_mean_size": 4.7, "mean_absolute_difference_in_changes_between_members_as_percent_of_their_mean_size": 10.3}}}, {"quantity": "the barrier from the face to the shallow state, in eV", "methods_and_checks": ["Plane-wave PAW DFT in VASP 6.6.1, with its usual datasets at 450 eV. rev-vdW-DF2 made the structures, from the proposals of the learned potential PET-MAD. RPBE, BEEF-vdW and r²SCAN+rVV10 are single points on those, with all lengths scaled to each one's own lattice. The face is an ideal one, in a small cell with no other defect, and energies are electronic unless they say otherwise. The shallow zone is the first 2 to 3 Å under the face, and the deep one the next as many. The values are for one atom going under, while any others stay on the face. Our check against measurements, mostly quoted ones, had only lone atoms in pure metals, with no halogen and only two on a lattice site. It added the interstitials' zero-point energies. For the deepest H's energy against the enthalpy of solution in the bulk, in 14 cases (H), rev-vdW-DF2 was off by a mean 0.11 eV (24% of their mean size), and by 21% in the changes between them, which met our mark. The first figure is 42% in RPBE, 52% in BEEF-vdW and 23% in r²SCAN+rVV10. For the face's state against the deepest, beside the enthalpy of segregation, in 15 cases (C, S, Si and H), rev-vdW-DF2 was off by a mean 0.29 eV (23% of their mean size), and by 56% in the changes between them, which missed our mark. The first figure is 25% in RPBE, 25% in BEEF-vdW and 30% in r²SCAN+rVV10. Those on a lattice site were off by 0.70 eV (50%) and 0.75 eV (79%), against measurements that we had marked beforehand as weak. For the barriers against measured ones, most of which are of diffusion in the bulk and were set beside the inner hop's, in 15 cases (C, H, N and O), rev-vdW-DF2 was off by a mean 0.24 eV (18% of their mean size), and by 34% in the changes between them, which missed our mark. The first figure is 17% in RPBE, 19% in BEEF-vdW and 19% in r²SCAN+rVV10."], "members": [{"member": "2.1 on each nm²", "rev-vdW-DF2": 3.39, "RPBE": 3.37, "BEEF-vdW": 3.12, "r²SCAN+rVV10": 3.55}, {"member": "4.2 on each nm²", "rev-vdW-DF2": 1.54, "RPBE": 1.44, "BEEF-vdW": 1.32, "r²SCAN+rVV10": 1.54}, {"member": "10.6 on each nm²", "note": "The layer has rebuilt the face, with one of the film's atoms 1.6 Å off its clean site. The film's sites are counted from that form, and other such forms may be lower. The deep state has a whole plane of the film shifted sideways by 0.3 Å, so its energy may depend on the slab's size. The deep state isn't the lowest that was found. A structure with one of the film's atoms moved by over 1.5 Å lies 0.04 eV lower, in rev-vdW-DF2 on the structures' mesh, and such structures weren't sought for themselves.", "rev-vdW-DF2": 1.79, "RPBE": 1.79, "BEEF-vdW": 1.64, "r²SCAN+rVV10": 1.88}], "agreement": {"margin": 0.05, "all methods": {"on_each_member's_sign": {"agree": 3, "disagree": 0}, "on_each_pair's_order": {"agree": 3, "disagree": 0}}, "RPBE against rev-vdW-DF2": {"on_each_member's_sign": {"agree": 3, "disagree": 0}, "on_each_pair's_order": {"agree": 3, "disagree": 0}, "mean_difference": -0.04, "mean_absolute_difference_as_percent_of_the_mean_size": 1.8, "mean_absolute_difference_in_changes_between_members_as_percent_of_their_mean_size": 5.4}, "BEEF-vdW against rev-vdW-DF2": {"on_each_member's_sign": {"agree": 3, "disagree": 0}, "on_each_pair's_order": {"agree": 3, "disagree": 0}, "mean_difference": -0.213, "mean_absolute_difference_as_percent_of_the_mean_size": 9.5, "mean_absolute_difference_in_changes_between_members_as_percent_of_their_mean_size": 6.5}, "r²SCAN+rVV10 against rev-vdW-DF2": {"on_each_member's_sign": {"agree": 3, "disagree": 0}, "on_each_pair's_order": {"agree": 3, "disagree": 0}, "mean_difference": 0.0833, "mean_absolute_difference_as_percent_of_the_mean_size": 3.7, "mean_absolute_difference_in_changes_between_members_as_percent_of_their_mean_size": 8.6}}}, {"quantity": "the barrier from the shallow state to the deep state, in eV", "methods_and_checks": ["Plane-wave PAW DFT in VASP 6.6.1, with its usual datasets at 450 eV. rev-vdW-DF2 made the structures, from the proposals of the learned potential PET-MAD. RPBE, BEEF-vdW and r²SCAN+rVV10 are single points on those, with all lengths scaled to each one's own lattice. The face is an ideal one, in a small cell with no other defect, and energies are electronic unless they say otherwise. The shallow zone is the first 2 to 3 Å under the face, and the deep one the next as many. The values are for one atom going under, while any others stay on the face. Our check against measurements, mostly quoted ones, had only lone atoms in pure metals, with no halogen and only two on a lattice site. It added the interstitials' zero-point energies. For the deepest H's energy against the enthalpy of solution in the bulk, in 14 cases (H), rev-vdW-DF2 was off by a mean 0.11 eV (24% of their mean size), and by 21% in the changes between them, which met our mark. The first figure is 42% in RPBE, 52% in BEEF-vdW and 23% in r²SCAN+rVV10. For the face's state against the deepest, beside the enthalpy of segregation, in 15 cases (C, S, Si and H), rev-vdW-DF2 was off by a mean 0.29 eV (23% of their mean size), and by 56% in the changes between them, which missed our mark. The first figure is 25% in RPBE, 25% in BEEF-vdW and 30% in r²SCAN+rVV10. Those on a lattice site were off by 0.70 eV (50%) and 0.75 eV (79%), against measurements that we had marked beforehand as weak. For the barriers against measured ones, most of which are of diffusion in the bulk and were set beside the inner hop's, in 15 cases (C, H, N and O), rev-vdW-DF2 was off by a mean 0.24 eV (18% of their mean size), and by 34% in the changes between them, which missed our mark. The first figure is 17% in RPBE, 19% in BEEF-vdW and 19% in r²SCAN+rVV10."], "members": [{"member": "10.6 on each nm²", "note": "The layer has rebuilt the face, with one of the film's atoms 1.6 Å off its clean site. The film's sites are counted from that form, and other such forms may be lower. The deep state has a whole plane of the film shifted sideways by 0.3 Å, so its energy may depend on the slab's size. The deep state isn't the lowest that was found. A structure with one of the film's atoms moved by over 1.5 Å lies 0.04 eV lower, in rev-vdW-DF2 on the structures' mesh, and such structures weren't sought for themselves.", "rev-vdW-DF2": 0.88, "RPBE": 0.99, "BEEF-vdW": 0.96, "r²SCAN+rVV10": 1.0}, {"member": "14.8 on each nm²", "note": "The state on the face isn't the lowest that was found. A structure with one of the film's atoms moved by over 1.5 Å lies 1.66 eV lower, in rev-vdW-DF2 on the structures' mesh, and such structures weren't sought for themselves. The shallow state has one of the film's atoms 1.4 Å off its site, so its energy includes that rearrangement. The shallow state isn't the lowest that was found. A structure with one of the film's atoms moved by over 1.5 Å lies 0.63 eV lower, in rev-vdW-DF2 on the structures' mesh, and such structures weren't sought for themselves. The deep state isn't the lowest that was found. A structure with one of the film's atoms moved by over 1.5 Å lies 0.49 eV lower, in rev-vdW-DF2 on the structures' mesh, and such structures weren't sought for themselves.", "rev-vdW-DF2": 1.78, "RPBE": 1.61, "BEEF-vdW": 1.62, "r²SCAN+rVV10": 1.92}], "agreement": {"margin": 0.05, "all methods": {"on_each_member's_sign": {"agree": 2, "disagree": 0}, "on_each_pair's_order": {"agree": 1, "disagree": 0}}, "RPBE against rev-vdW-DF2": {"on_each_member's_sign": {"agree": 2, "disagree": 0}, "on_each_pair's_order": {"agree": 1, "disagree": 0}, "mean_difference": -0.03, "mean_absolute_difference_as_percent_of_the_mean_size": 10.5, "mean_absolute_difference_in_changes_between_members_as_percent_of_their_mean_size": 31.1}, "BEEF-vdW against rev-vdW-DF2": {"on_each_member's_sign": {"agree": 2, "disagree": 0}, "on_each_pair's_order": {"agree": 1, "disagree": 0}, "mean_difference": -0.04, "mean_absolute_difference_as_percent_of_the_mean_size": 9.0, "mean_absolute_difference_in_changes_between_members_as_percent_of_their_mean_size": 26.7}, "r²SCAN+rVV10 against rev-vdW-DF2": {"on_each_member's_sign": {"agree": 2, "disagree": 0}, "on_each_pair's_order": {"agree": 1, "disagree": 0}, "mean_difference": 0.13, "mean_absolute_difference_as_percent_of_the_mean_size": 9.8, "mean_absolute_difference_in_changes_between_members_as_percent_of_their_mean_size": 2.2}}}]}